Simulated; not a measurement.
{"material": "amorphous SiO₂/largely crystalline HfO₂ with an oxide layer of 50% B and 50% Sc, at 10.9×10¹⁴ cations/cm²", "family": "thinner and thicker dipole layers between amorphous silica and largely crystalline hafnia", "design": {"dopant": "Sc", "codopant": "B", "share": 50, "cations": 12}, "added_cations_1e14_per_cm2": {"B": 5.44, "Sc": 5.44}, "method": "Learned potentials made this structure. NEP89 quenched the two films, and PET-MAD relaxed them, and then, with every mass set to 25 u, melted the middle of the stack at 5000 K, held it at 3200 K for 4.5 ps, cooled it to 1400 K in 9 ps and then to 100 K, and relaxed it. r²SCAN at 500 eV (PAW, Γ point, dipole correction) then relaxed it for up to 12 steps, towards 0.12 eV/Å. Atoms tagged 0 stayed where the potentials put them, and those tagged 2 moved as one body. The undoped stacks' and crystalline oxides' values were calculated beforehand in the DFT code, with the same PAW files. A threshold shift is the vacuum step of a blank, which is the same stack with a layer of HfO₂, less this stack's. The blank's layer has as many cations as this one. What HSE06 adds to the blank is taken from a blank with eight. No cell was tested for whether bonds still join the silica to the hafnia.", "check_against_measurements": "At this dose the method failed its check. With La, Al and Y, mean shifts from the blank were 0.37 V off, where predicting no shift gives 0.29, though the three came out in the measured order. From the stack with no layer, which wasn't the check's zero, they were 0.20 V off. The measured values were interpolated or scaled from other doses, and the other elements and quantities are unchecked at this one. No measured shift was compared for B. Measured with Sc alone, in other stacks: −0.05 V for a whole film of its oxide, with fixed charge taken out (Adachi et al., ECS Transactions 11(4), 157, 2007).", "limits": "There is no silicon channel, gate metal or fixed charge, and the layer was put at the interface by hand. The potentials have no explicit long-range electrostatics. PET-MAD's energies favour large dipoles more than r²SCAN's do, so it probably exaggerates differences between layers. The slab's free faces can set its gap. The melt's height is fixed by an assumed volume for each oxide, which the added thickness mostly repeats.", "note": "This is one small glass. Its step scatters from glass to glass by 0.6 to 1.2 V, depending on the layer, so only the mean of many is a prediction. A state's shares are as the DFT code divides it among the atoms, and another division would give other shares.", "zero_of_the_shifts": "The blank only adds HfO₂ to HfO₂, which should shift nothing, yet its vacuum step lies 0.41 ± 0.05 V from that of the stack with no layer, for an unknown cause. So the zero of these shifts is unsure by about that much, and those from the blank were mostly more negative than the measured ones. This layer's mean shift is negative from the blank and positive from the stack with no layer, so the calculation doesn't show which way it moves a threshold.", "threshold_shift_of_all_cells_V": {"mean": -0.246, "standard_error": 0.081, "cells": 127, "mean_from_the_stack_with_no_layer": 0.161}, "r2SCAN": {"vacuum_step_hafnia_less_silica_eV": -2.766, "slab_gap_eV": 3.627, "highest_filled_state_shares": {"Si": 0.04, "O": 0.95, "Hf": 0.0, "B": 0.0, "Sc": 0.01}, "lowest_empty_state_shares": {"Si": 0.0, "O": 0.39, "Hf": 0.6, "B": 0.0, "Sc": 0.0}, "threshold_shift_V": 1.262, "largest_force_left_eV_per_angstrom": 0.076, "dopants": {"B": {"effective_coordination_number": 3.1, "oxygen_bond_angstrom": 1.386, "share_of_its_oxygens_on_Si": 0.12, "share_of_its_oxygens_on_Hf": 0.53}, "Sc": {"effective_coordination_number": 4.94, "oxygen_bond_angstrom": 2.078, "share_of_its_oxygens_on_Si": 0.27, "share_of_its_oxygens_on_Hf": 0.45}}, "Si_O_Si_bridges": 44, "oxygens_on_one_Si": 8, "O_O_bonds": 0}, "structure_from_the_learned_potentials": {"cell_angstrom": [10.5, 10.5, 30.0], "elements": "Si O Si O O O O O O Si O O Si O O O Si O O O Si O O O Si O O O O O Si O Si Si Si Si Si Si O O O O O Si Si O O O Si O O Si O Si Si O O Si O Si O O O O Si O O O O O Si O O Hf O O O O O O O O Hf Hf O Hf O O Hf O O O O O O O O O Hf Hf Hf Hf Hf Hf Hf O Hf O O O O O Hf Hf Hf Hf O O O Hf O O O Hf O O O Hf O O O O O Hf Hf O O O O Hf O Hf O O B Sc O B Sc Sc O O Sc O O B O O O B O O Sc Sc O O B O O O B O O O", "tags": "001010011000010001111111000001010000111000110110110101100110010001101110211221221112112121212112221212111221111211212211222211222212122112121221111111111111111111111111111111", "positions_angstrom": [[4.132, 8.754, 6.063], [2.688, 8.373, 5.361], [9.464, 0.639, 14.082], [7.721, 10.191, 6.424], [0.092, 9.915, 14.075], [3.812, 10.216, 6.671], [1.936, 1.716, 6.181], [2.417, 3.164, 10.51], [4.887, 9.347, 11.741], [5.612, 3.394, 6.775], [0.353, 2.418, 8.271], [10.269, 0.332, 6.777], [8.254, 7.881, 8.598], [9.554, 2.828, 10.439], [8.756, 3.938, 8.033], [3.432, 5.638, 8.481], [9.342, 2.672, 8.864], [0.934, 1.041, 10.498], [3.101, 7.496, 12.256], [6.991, 2.785, 10.723], [4.309, 7.922, 11.257], [6.784, 5.319, 9.728], [6.187, 3.586, 13.343], [1.474, 6.659, 10.317], [0.407, 1.832, 6.733], [3.043, 1.366, 8.451], [9.001, 9.326, 8.581], [4.945, 4.82, 6.351], [0.233, 7.231, 5.682], [9.751, 1.818, 15.187], [9.237, 6.753, 6.121], [3.671, 7.881, 9.764], [8.638, 3.799, 6.406], [2.546, 6.866, 9.106], [3.883, 5.871, 6.926], [1.753, 7.31, 6.208], [1.703, 6.71, 11.967], [5.882, 2.825, 11.956], [3.431, 0.749, 10.852], [9.83, 2.774, 5.906], [2.514, 5.866, 6.031], [5.71, 3.415, 8.379], [0.785, 2.844, 12.475], [2.182, 3.594, 12.102], [7.04, 8.724, 6.205], [4.924, 3.816, 10.999], [8.068, 10.438, 14.482], [8.46, 1.379, 8.387], [6.102, 3.872, 9.849], [9.451, 1.11, 12.501], [4.424, 7.41, 6.951], [0.258, 8.309, 14.263], [5.634, 8.903, 5.401], [7.049, 6.425, 10.892], [10.42, 1.912, 11.484], [9.16, 6.843, 7.744], [8.917, 5.226, 5.693], [2.401, 1.618, 9.969], [7.952, 7.529, 10.124], [3.354, 1.25, 6.882], [6.888, 8.104, 7.726], [0.569, 7.474, 12.873], [7.098, 3.296, 6.11], [4.581, 2.198, 6.371], [8.854, 0.055, 7.537], [3.359, 0.094, 13.455], [5.477, 1.323, 12.378], [1.863, 7.658, 7.828], [7.724, 5.897, 12.228], [5.578, 6.934, 11.383], [4.278, 0.288, 12.107], [8.114, 7.74, 5.458], [9.252, 1.484, 24.585], [6.738, 5.09, 19.355], [8.214, 8.442, 20.932], [6.443, 1.482, 24.635], [9.253, 4.986, 24.582], [5.663, 9.986, 18.806], [1.513, 3.233, 22.823], [4.008, 8.482, 24.586], [3.437, 0.565, 18.606], [0.21, 8.397, 20.784], [1.468, 8.241, 19.072], [0.047, 10.231, 24.211], [6.192, 7.581, 14.512], [4.329, 3.181, 20.539], [4.003, 1.489, 24.581], [1.008, 2.589, 17.588], [7.88, 1.484, 23.112], [8.705, 2.677, 18.72], [4.044, 6.732, 22.626], [2.908, 8.496, 20.611], [9.258, 8.485, 24.585], [5.286, 5.022, 20.842], [2.342, 6.095, 19.114], [4.0, 4.986, 24.586], [6.442, 4.982, 24.636], [4.038, 3.24, 22.626], [7.014, 8.432, 19.181], [5.297, 6.733, 24.212], [4.775, 0.256, 17.03], [2.631, 4.984, 23.11], [9.497, 3.163, 20.526], [9.592, 6.726, 20.473], [4.241, 6.785, 20.481], [6.763, 3.233, 22.822], [0.05, 6.733, 24.207], [8.111, 6.63, 19.175], [5.855, 3.27, 19.144], [8.207, 1.552, 20.997], [8.235, 10.225, 19.112], [9.289, 3.232, 22.628], [1.722, 1.514, 19.136], [9.659, 10.209, 20.513], [7.88, 4.984, 23.111], [4.351, 10.227, 20.448], [9.292, 10.232, 22.628], [1.193, 4.984, 24.633], [8.217, 4.846, 20.893], [6.987, 1.438, 19.111], [1.192, 1.482, 24.639], [6.449, 8.485, 24.637], [6.766, 10.232, 22.82], [5.292, 3.234, 24.209], [1.87, 5.166, 12.351], [4.123, 1.439, 15.355], [6.768, 6.734, 22.825], [5.3, 10.232, 24.21], [1.516, 10.234, 22.823], [4.043, 10.23, 22.629], [10.417, 7.134, 18.537], [9.292, 6.735, 22.625], [2.94, 1.478, 20.935], [2.635, 8.484, 23.112], [2.629, 1.484, 23.112], [5.488, 1.382, 20.639], [0.465, 4.836, 20.231], [1.519, 6.735, 22.818], [2.806, 5.067, 21.105], [0.043, 3.232, 24.212], [0.262, 1.615, 20.572], [7.884, 8.484, 23.113], [1.199, 8.482, 24.635], [5.433, 8.462, 20.765], [3.875, 5.921, 15.305], [9.699, 2.963, 16.77], [7.714, 8.146, 17.243], [3.402, 0.425, 14.748], [9.025, 6.486, 16.979], [4.523, 3.442, 14.623], [0.738, 10.194, 19.047], [6.337, 1.371, 17.23], [1.766, 4.635, 17.417], [7.796, 5.476, 15.367], [2.413, 8.547, 17.386], [5.214, 7.962, 15.382], [2.565, 3.644, 19.306], [5.565, 6.715, 18.921], [1.584, 8.125, 15.206], [7.028, 4.746, 16.265], [5.886, 4.134, 15.998], [3.075, 5.03, 16.005], [6.557, 5.63, 13.756], [7.653, 8.795, 15.343], [9.476, 7.755, 15.138], [4.15, 7.202, 15.783], [1.944, 4.948, 19.993], [4.481, 5.488, 14.179], [10.414, 4.867, 16.776], [2.888, 10.107, 15.768], [2.287, 8.87, 16.08], [5.451, 9.2, 15.964], [3.307, 3.088, 13.122], [7.636, 4.8, 17.516]]}, "structure_after_r2SCAN": {"cell_angstrom": [10.5, 10.5, 30.0], "elements": "Si O Si O O O O O O Si O O Si O O O Si O O O Si O O O Si O O O O O Si O Si Si Si Si Si Si O O O O O Si Si O O O Si O O Si O Si Si O O Si O Si O O O O Si O O O O O Si O O Hf O O O O O O O O Hf Hf O Hf O O Hf O O O O O O O O O Hf Hf Hf Hf Hf Hf Hf O Hf O O O O O Hf Hf Hf Hf O O O Hf O O O Hf O O O Hf O O O O O Hf Hf O O O O Hf O Hf O O B Sc O B Sc Sc O O Sc O O B O O O B O O Sc Sc O O B O O O B O O O", "tags": "001010011000010001111111000001010000111000110110110101100110010001101110211221221112112121212112221212111221111211212211222211222212122112121221111111111111111111111111111111", "positions_angstrom": [[4.132, 8.754, 6.063], [2.688, 8.373, 5.361], [9.633, 0.346, 13.952], [7.721, 10.191, 6.424], [0.321, 9.684, 13.948], [3.812, 10.216, 6.671], [1.936, 1.716, 6.181], [2.6, 2.957, 10.594], [5.01, 9.141, 11.716], [5.612, 3.394, 6.775], [0.353, 2.418, 8.271], [10.269, 0.332, 6.777], [8.254, 7.881, 8.598], [9.613, 2.786, 10.452], [8.756, 3.938, 8.033], [3.432, 5.638, 8.481], [9.342, 2.672, 8.864], [0.954, 0.945, 10.422], [3.262, 7.234, 12.232], [7.099, 2.602, 10.528], [4.409, 7.741, 11.205], [6.963, 5.211, 9.669], [6.498, 3.18, 13.244], [1.536, 6.495, 10.317], [0.407, 1.832, 6.733], [3.043, 1.366, 8.451], [9.001, 9.326, 8.581], [4.945, 4.82, 6.351], [0.233, 7.231, 5.682], [9.93, 1.494, 15.073], [9.237, 6.753, 6.121], [3.672, 7.862, 9.769], [8.638, 3.799, 6.406], [2.546, 6.866, 9.106], [3.883, 5.871, 6.926], [1.753, 7.31, 6.208], [1.861, 6.469, 11.927], [6.076, 2.59, 11.811], [3.401, 0.435, 10.781], [9.83, 2.774, 5.906], [2.514, 5.866, 6.031], [5.71, 3.415, 8.379], [0.866, 2.656, 12.47], [2.298, 3.366, 12.162], [7.04, 8.724, 6.205], [5.129, 3.737, 11.051], [8.282, 10.065, 14.353], [8.46, 1.379, 8.387], [6.214, 3.808, 9.813], [9.542, 0.898, 12.41], [4.424, 7.41, 6.951], [0.556, 8.099, 14.163], [5.634, 8.903, 5.401], [7.167, 6.322, 10.828], [10.471, 1.798, 11.431], [9.16, 6.843, 7.744], [8.917, 5.226, 5.693], [2.452, 1.461, 9.966], [7.999, 7.511, 10.127], [3.354, 1.25, 6.882], [6.888, 8.104, 7.726], [0.73, 7.248, 12.796], [7.098, 3.296, 6.11], [4.581, 2.198, 6.371], [8.854, 0.055, 7.537], [3.5, -0.084, 13.39], [5.542, 1.119, 12.151], [1.863, 7.658, 7.828], [7.887, 5.74, 12.117], [5.662, 6.75, 11.244], [4.347, 0.07, 11.99], [8.114, 7.74, 5.458], [9.85, 0.914, 24.333], [7.303, 4.506, 19.091], [8.768, 7.856, 20.676], [7.041, 0.911, 24.384], [9.851, 4.416, 24.331], [6.18, 9.473, 18.565], [2.111, 2.662, 22.572], [4.606, 7.912, 24.334], [3.99, 0.139, 18.383], [0.759, 7.856, 20.565], [2.021, 7.719, 18.876], [0.645, 9.66, 23.96], [6.52, 7.143, 14.332], [4.874, 2.628, 20.285], [4.601, 0.918, 24.329], [1.365, 2.156, 17.447], [8.478, 0.913, 22.861], [9.18, 2.177, 18.562], [4.642, 6.161, 22.375], [3.469, 7.95, 20.398], [9.857, 7.914, 24.334], [5.878, 4.462, 20.598], [2.906, 5.58, 18.913], [4.598, 4.416, 24.335], [7.04, 4.412, 24.385], [4.636, 2.669, 22.375], [7.513, 7.89, 18.945], [5.895, 6.162, 23.96], [5.29, -0.144, 16.811], [3.23, 4.414, 22.859], [10.077, 2.628, 20.295], [10.118, 6.201, 20.199], [4.8, 6.207, 20.22], [7.361, 2.663, 22.571], [0.648, 6.163, 23.956], [8.65, 6.076, 18.87], [6.371, 2.706, 18.903], [8.794, 0.973, 20.766], [8.772, 9.667, 18.881], [9.887, 2.661, 22.377], [2.227, 1.012, 18.868], [10.214, 9.677, 20.26], [8.478, 4.413, 22.86], [4.883, 9.701, 20.198], [9.89, 9.661, 22.376], [1.792, 4.413, 24.382], [8.798, 4.316, 20.641], [7.523, 0.878, 18.904], [1.791, 0.912, 24.388], [7.047, 7.914, 24.386], [7.364, 9.662, 22.568], [5.89, 2.663, 23.958], [2.024, 4.945, 12.371], [4.542, 1.113, 15.248], [7.366, 6.164, 22.574], [5.898, 9.661, 23.959], [2.114, 9.663, 22.572], [4.641, 9.659, 22.377], [10.962, 6.638, 18.312], [9.891, 6.164, 22.374], [3.488, 0.925, 20.7], [3.233, 7.914, 22.86], [3.227, 0.913, 22.861], [6.049, 0.824, 20.437], [1.055, 4.261, 19.956], [2.117, 6.164, 22.566], [3.399, 4.464, 20.853], [0.641, 2.661, 23.96], [0.831, 1.084, 20.344], [8.483, 7.913, 22.862], [1.798, 7.911, 24.383], [5.974, 7.9, 20.493], [4.216, 5.525, 15.09], [9.999, 2.633, 16.629], [8.071, 7.641, 17.02], [3.706, 0.166, 14.674], [9.514, 6.08, 16.721], [4.812, 3.112, 14.511], [1.274, 9.672, 18.824], [6.91, 0.879, 17.014], [2.175, 4.156, 17.223], [8.263, 5.144, 15.19], [2.899, 8.115, 17.186], [5.541, 7.535, 15.18], [3.135, 3.104, 19.034], [6.114, 6.118, 18.675], [1.918, 7.919, 15.04], [7.513, 4.351, 16.041], [6.296, 3.902, 15.785], [3.498, 4.577, 15.816], [6.88, 5.199, 13.659], [7.967, 8.359, 15.145], [9.852, 7.466, 15.075], [4.464, 6.802, 15.576], [2.526, 4.382, 19.741], [4.796, 5.119, 13.947], [10.873, 4.47, 16.566], [3.25, 9.83, 15.702], [2.677, 8.57, 15.934], [5.8, 8.772, 15.751], [3.403, 2.819, 13.187], [8.208, 4.145, 17.233]]}, "run_times": ["melt and quench of 2 cells with the learned potential PET-MAD, 64 runs (174 atoms): 3,039 to 5,379 s each on 4 vCPUs (AMD EPYC).", "r²SCAN relaxation, 127 runs (174 atoms): 98 to 826 s each on 16 vCPUs (AMD EPYC, Intel Xeon).", "HSE06 single point, 4 runs (174 atoms): 584 to 919 s each on 16 vCPUs (AMD EPYC, Intel Xeon)."]}